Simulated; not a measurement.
{"formula": "Ba3SnS5", "space_group": "I4/mcm", "property": "spin–orbit splittings at the band edges", "method": {"name": "r²SCAN with spin–orbit coupling", "program": "dft", "known_error": "In our tests on 11 semiconductors with no atom heavier than tellurium, r²SCAN's split-off energies were typically 5% under the measured ones (in Carrier and Wei, arXiv:cond-mat/0403409), while its gaps are usually too narrow, and its spin splittings have had only one test against measurement (Sakano et al., arXiv:1205.3005)."}, "notes": ["The bands, and so the gap, were made self-consistent with spin–orbit coupling, with no atom moved.", "The crystal has an inversion, which with time reversal keeps every level twofold, so no band's spins are split.", "Coordinates of k are in the reciprocal axes of the conventional cell.", "The remaining notes are on the crystal's structure and ground state.", "The gap in r²SCAN+rVV10 is typically 20 to 30% too narrow, by our tests."], "structure": {"cell": {"a": 8.392, "c": 14.447}, "sites": [["Ba", "4a", 0, 0, 0.25], ["Ba", "8h", 0.1612, 0.6612, 0], ["Sn", "4b", 0, 0.5, 0.25], ["S", "4c", 0, 0, 0], ["S", "16l", 0.1548, 0.6548, 0.3527]], "relaxed_in": "r²SCAN+rVV10", "starting_structure": "a calculated one from the Materials Project"}, "values": {"r²SCAN_gap_without_the_coupling_eV": 2.1, "r²SCAN_gap_with_the_coupling_eV": 2.1, "valence_top_at": "zone-boundary point k = (0, 0, 1)", "conduction_bottom_at": "zone-boundary point k = (0, 0, 1)", "valence_spin_splitting_meV": 0, "valence_spin_splitting_coefficient_α_eV_Å": 0, "conduction_spin_splitting_meV": 0, "conduction_spin_splitting_coefficient_α_eV_Å": 0}, "ground_state": {"method": "r²SCAN+rVV10", "program": "dft", "energy_above_hull_meV_per_atom": 22, "magnetic_order": "none"}, "notes_on_the_results": {"notes": ["Without the coupling, the valence edge at the zone-boundary point k = (0, 0, 1) has three levels within 295 meV. With it, the second pair of levels there lies 295 meV lower than the first, and the third 298 meV lower. The closest fit to one threefold level has a split-off energy of 4.0 meV. That doesn't count as a value, since unrelated levels can fit so small an energy by chance.", "Without the coupling, the conduction edge isn't a threefold level that lies clear of the other bands, so it gets no split-off energy."]}, "run_times": {"this_property": ["r²SCAN single point, 2 runs (18 atoms): 6 s (16 k-points) and 14 s (75 k-points) on 4 vCPUs (AMD EPYC).", "r²SCAN single point with band energies (18 atoms, 16 k-points, bands at 38 k-points): 12 s on 16 vCPUs (AMD EPYC).", "r²SCAN single point with band energies (18 atoms, 16 k-points, bands at 11 k-points): 10 s on 4 vCPUs (AMD EPYC).", "r²SCAN+SOC single point with band energies (18 atoms, 16 k-points, with a search for the band edges over many further k-points): 23 s on 16 vCPUs (AMD EPYC).", "Together these used 11 vCPU-minutes."]}}